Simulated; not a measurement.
{"formula": "MnZn", "space_group": "Pm-3m", "property": "altermagnetism and spin splitting", "method": {"name": "r²SCAN", "program": "dft", "known_error": "Its classing of a given order agreed with a second analysis for all 137 antiferromagnets in our tests, so it is as sure as the calculated order and structure."}, "notes": ["In the calculated order, spins are opposed in all of the Mn–Mn pairs at 3.04 Å and in none at 4.30 Å. The real crystal's pattern can be another.", "The remaining notes are on the crystal's structure and ground state.", "r²SCAN can give a metal moments that are too large, or that the real one lacks, and can choose the wrong order.", "r²SCAN's large moments on Mn made several metals' volumes over 5% too large in our tests."], "caution": "The crystal's structure or ground state is in some doubt; see the notes after the results.", "structure": {"cell": {"a": 3.043}, "sites": [["Mn", "1a", 0, 0, 0], ["Zn", "1b", 0.5, 0.5, 0.5]], "relaxed_in": "r²SCAN", "starting_structure": "a measured one from the Crystallography Open Database"}, "values": {"is_altermagnet": false, "largest_spin_moment_within_a_sphere_μB": 3.82}, "measured": ["Measured on Mn0.50Zn0.50 (alloy, β1, CsCl type, Pm-3m): ordered moment 3.4 μB (for Mn, canted, total Mn moment, neutron diffraction)."], "ground_state": {"method": "r²SCAN", "program": "dft", "energy_above_hull_meV_per_atom": 0, "magnetic_order": "antiferromagnetic"}, "notes_on_the_results": {"notes": ["It isn't an altermagnet, since a translation takes one spin's atoms to the other's, which makes the two spins' bands the same at every k-point. None of the orders that were searched is one.", "The remaining notes are on the crystal's structure and ground state.", "Learned potentials relaxed some other structures of this formula and put them higher, and DFT didn't calculate them, so one may still be lower."]}}